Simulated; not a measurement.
{"material": "amorphous SiO₂/largely crystalline HfO₂ with an oxide layer of 75% Y and 25% W", "family": "dipole layers between amorphous silica and largely crystalline hafnia", "design": {"dopant": "Y", "codopant": "W", "share": 25}, "added_cations_1e14_per_cm2": {"W": 1.81, "Y": 5.44}, "method": "Learned potentials made this structure. NEP89 quenched the two films, and PET-MAD relaxed them, and then, with every mass set to 25 u, melted the middle of the stack at 5000 K, held it at 3200 K for 4.5 ps, cooled it to 1400 K in 9 ps and then to 100 K, and relaxed it. r²SCAN at 500 eV (PAW, Γ point, dipole correction) then relaxed it for up to 12 steps, towards 0.12 eV/Å. Atoms tagged 0 stayed where the potentials put them, and those tagged 2 moved as one body. The undoped stacks' and crystalline oxides' values were calculated beforehand in the DFT code, with the same PAW files. A threshold shift is the vacuum step of a blank, which is the same stack with a layer of HfO₂, less this stack's.", "check_against_measurements": "This method missed its check: for six elements, differences between mean shifts were 0.32 V off, where 0.25 was allowed and predicting no change gives 0.44. That supports a large change's direction, and not its size. The other quantities are unchecked. No measured shift was compared for W. Measured with Y alone, in other stacks: −0.14 V for 0.1 nm of its oxide, and −0.22 V for 0.7 nm (Zheng et al., IEEE Transactions on Electron Devices, 2022).", "limits": "There is no silicon channel, gate metal or fixed charge, and the layer was put at the interface by hand. The potentials have no explicit long-range electrostatics. PET-MAD's energies favour large dipoles more than r²SCAN's do, so it probably exaggerates differences between layers. The slab's free faces can set its gap. The melt's height is fixed by an assumed volume for each oxide, which the added thickness mostly repeats.", "note": "This is one small glass. Its step scatters from glass to glass by 0.6 to 1.2 V, depending on the layer, so only the mean of many is a prediction. A state's shares are as the DFT code divides it among the atoms, and another division would give other shares.", "zero_of_the_shifts": "The blank only adds HfO₂ to HfO₂, which should shift nothing, yet its vacuum step lies 0.26 ± 0.05 V from that of the stack with no layer, for an unknown cause. So the zero of these shifts is unsure by about that much, and those from the blank were mostly more negative than the measured ones.", "threshold_shift_of_all_cells_V": {"mean": -0.401, "standard_error": 0.072, "cells": 128, "mean_from_the_stack_with_no_layer": -0.137}, "r2SCAN": {"vacuum_step_hafnia_less_silica_eV": -1.567, "slab_gap_eV": 4.032, "highest_filled_state_shares": {"Si": 0.03, "O": 0.95, "Hf": 0.0, "Y": 0.02, "W": 0.0}, "lowest_empty_state_shares": {"Si": 0.0, "O": 0.39, "Hf": 0.03, "Y": 0.03, "W": 0.54}, "threshold_shift_V": -0.516, "largest_force_left_eV_per_angstrom": 0.104, "dopants": {"W": {"effective_coordination_number": 4.19, "oxygen_bond_angstrom": 1.832, "share_of_its_oxygens_on_Si": 0.22, "share_of_its_oxygens_on_Hf": 0.44}, "Y": {"effective_coordination_number": 4.8, "oxygen_bond_angstrom": 2.215, "share_of_its_oxygens_on_Si": 0.39, "share_of_its_oxygens_on_Hf": 0.5}}, "Si_O_Si_bridges": 42, "oxygens_on_one_Si": 12, "O_O_bonds": 0}, "structure_from_the_learned_potentials": {"cell_angstrom": [10.5, 10.5, 30.0], "elements": "Si Si Si O O Si O Si O O O O O Si O Si O Si O O O Si O O Si O O O O O Si Si Si O Si Si O Si O O O O Si O Si O O O O O Si Si O O O Si Si O O O Si O O Si O O O O O O O O Hf O O O Hf O O O O O O O O O O O Hf Hf O O O O Hf O Hf Hf Hf Hf Hf O O O O Hf O Hf O Hf Hf O O O O Hf O O Hf O Hf Hf Hf O O Hf Hf O Hf Hf O O O O Hf O O O O O O O O O Y Y O O O Y O Y W O O O Y O O O O O O O O W Y", "tags": "10000010011110101010001000001111110011000001101000111111111011110110100012221221221222211111122111212121121212221121112221122111221221211122122111111111111111111111111", "positions_angstrom": [[5.325, 2.786, 12.515], [4.351, 6.326, 8.998], [2.448, 8.462, 8.15], [2.838, 4.144, 6.309], [7.627, 9.33, 5.452], [5.653, 1.527, 7.899], [5.09, 0.798, 9.233], [7.677, 0.293, 6.146], [6.146, 0.677, 6.58], [0.715, 7.386, 12.811], [6.859, 8.598, 11.744], [6.06, 6.312, 12.314], [1.687, 8.703, 15.54], [7.079, 5.138, 6.252], [8.564, 0.044, 12.019], [1.261, 4.443, 6.559], [0.055, 4.776, 12.974], [0.442, 7.311, 6.5], [3.82, 9.846, 11.15], [1.574, 8.473, 6.766], [0.241, 3.421, 5.758], [9.214, 2.897, 6.074], [8.644, 6.66, 12.523], [8.537, 1.519, 5.415], [8.112, 7.9, 6.082], [5.745, 7.101, 8.84], [7.882, 7.853, 7.703], [10.353, 6.924, 7.951], [10.189, 3.81, 10.444], [0.566, 10.369, 11.352], [0.081, 7.559, 9.467], [9.601, 10.232, 10.771], [7.346, 7.082, 11.68], [0.542, 6.176, 10.219], [7.291, 6.694, 8.692], [4.309, 4.074, 6.988], [1.214, 2.606, 12.198], [2.192, 1.437, 14.972], [3.362, 9.729, 8.497], [4.557, 2.524, 7.3], [8.149, 4.062, 5.69], [8.451, 0.153, 7.564], [8.473, 1.536, 8.432], [9.537, 8.675, 10.091], [3.689, 0.185, 9.766], [7.405, 5.312, 7.844], [1.47, 8.414, 9.446], [3.285, 7.091, 8.064], [7.002, 2.208, 8.502], [9.685, 7.836, 5.647], [8.07, 1.365, 12.81], [10.043, 6.414, 13.256], [7.837, 6.551, 10.183], [3.65, 5.218, 12.992], [3.343, 2.594, 14.989], [10.294, 3.445, 12.009], [2.502, 2.561, 11.153], [9.173, 0.972, 9.777], [3.799, 2.29, 12.131], [4.376, 4.826, 8.422], [4.758, 5.464, 11.877], [6.42, 1.52, 12.314], [4.063, 6.218, 10.585], [0.901, 4.65, 9.757], [0.984, 4.418, 8.179], [2.621, 1.406, 10.018], [8.223, 10.022, 19.141], [9.368, 2.627, 7.672], [2.283, 4.005, 10.395], [7.318, 6.586, 5.517], [1.026, 5.926, 5.922], [5.529, 4.662, 6.062], [1.582, 9.766, 20.521], [3.852, 6.37, 22.762], [6.339, 1.124, 24.521], [3.852, 9.87, 22.764], [6.529, 3.068, 20.492], [6.381, 6.37, 22.564], [1.134, 6.366, 22.586], [5.092, 4.638, 20.902], [6.338, 4.622, 24.519], [3.539, 1.116, 24.582], [2.844, 2.879, 18.788], [8.778, 8.118, 24.585], [1.093, 4.617, 24.542], [6.339, 8.127, 24.514], [9.108, 2.863, 22.77], [4.14, 8.361, 16.686], [6.305, 6.347, 20.46], [3.862, 8.04, 18.884], [5.154, 8.03, 20.878], [2.535, 4.618, 20.581], [7.673, 7.646, 19.895], [6.38, 9.877, 22.56], [2.39, 6.367, 24.165], [0.185, 9.873, 19.092], [1.339, 6.287, 20.4], [0.071, 6.196, 16.556], [10.226, 1.115, 23.065], [9.53, 1.082, 19.104], [7.631, 9.868, 24.149], [2.352, 9.355, 18.445], [1.135, 9.868, 22.584], [0.055, 4.588, 20.934], [2.612, 6.308, 18.71], [2.39, 2.866, 24.165], [4.888, 10.383, 14.813], [10.223, 4.615, 23.067], [5.175, 6.345, 18.805], [7.631, 6.368, 24.152], [2.39, 9.867, 24.166], [9.108, 9.866, 22.768], [10.488, 8.093, 20.899], [2.652, 0.975, 20.408], [6.383, 2.866, 22.562], [1.498, 2.824, 20.43], [2.579, 8.027, 20.613], [4.868, 9.872, 18.914], [7.631, 2.864, 24.151], [3.538, 8.117, 24.581], [4.97, 4.62, 23.046], [3.88, 4.657, 18.981], [9.396, 8.251, 19.159], [1.136, 2.862, 22.583], [3.854, 2.869, 22.766], [0.905, 9.765, 17.075], [4.213, 1.333, 18.983], [3.761, 8.378, 13.71], [4.969, 8.121, 23.043], [4.971, 1.12, 23.045], [1.727, 5.532, 15.911], [1.094, 8.119, 24.542], [8.777, 4.614, 24.583], [10.354, 6.344, 18.893], [10.224, 8.118, 23.067], [9.547, 4.503, 16.894], [0.031, 1.109, 20.942], [8.061, 2.374, 19.436], [1.095, 1.119, 24.542], [8.781, 1.114, 24.584], [10.043, 8.199, 17.199], [9.108, 6.367, 22.773], [3.537, 4.619, 24.58], [5.343, 3.069, 18.946], [9.262, 2.462, 15.796], [5.402, 9.749, 12.688], [0.213, 2.762, 18.93], [7.605, 4.806, 20.354], [8.179, 1.249, 14.381], [9.292, 4.384, 19.086], [0.842, 2.354, 14.941], [2.157, 4.365, 14.249], [3.515, 9.272, 15.284], [2.44, 0.491, 16.311], [2.36, 0.231, 13.873], [10.003, 0.831, 17.096], [1.885, 9.116, 12.388], [5.504, 4.02, 11.495], [6.986, 3.002, 16.319], [8.934, 2.704, 12.411], [4.536, 4.318, 16.778], [4.812, 1.514, 16.986], [5.582, 3.185, 14.064], [9.728, 6.448, 14.824], [5.439, 1.236, 20.775], [5.247, 2.919, 15.956], [6.476, 9.726, 20.326]]}, "structure_after_r2SCAN": {"cell_angstrom": [10.5, 10.5, 30.0], "elements": "Si Si Si O O Si O Si O O O O O Si O Si O Si O O O Si O O Si O O O O O Si Si Si O Si Si O Si O O O O Si O Si O O O O O Si Si O O O Si Si O O O Si O O Si O O O O O O O O Hf O O O Hf O O O O O O O O O O O Hf Hf O O O O Hf O Hf Hf Hf Hf Hf O O O O Hf O Hf O Hf Hf O O O O Hf O O Hf O Hf Hf Hf O O Hf Hf O Hf Hf O O O O Hf O O O O O O O O O Y Y O O O Y O Y W O O O Y O O O O O O O O W Y", "tags": "10000010011110101010001000001111110011000001101000111111111011110110100012221221221222211111122111212121121212221121112221122111221221211122122111111111111111111111111", "positions_angstrom": [[5.321, 2.713, 12.435], [4.351, 6.326, 8.998], [2.448, 8.462, 8.15], [2.838, 4.144, 6.309], [7.627, 9.33, 5.452], [5.653, 1.527, 7.899], [5.096, 0.801, 9.235], [7.677, 0.293, 6.146], [6.146, 0.677, 6.58], [0.691, 7.297, 12.748], [6.863, 8.492, 11.761], [6.068, 6.192, 12.299], [1.733, 8.479, 15.426], [7.079, 5.138, 6.252], [8.534, -0.031, 11.944], [1.261, 4.443, 6.559], [0.068, 4.677, 12.942], [0.442, 7.311, 6.5], [3.82, 9.826, 11.107], [1.574, 8.473, 6.766], [0.241, 3.421, 5.758], [9.214, 2.897, 6.074], [8.635, 6.533, 12.526], [8.537, 1.519, 5.415], [8.112, 7.9, 6.082], [5.745, 7.101, 8.84], [7.882, 7.853, 7.703], [10.353, 6.924, 7.951], [10.188, 3.741, 10.419], [0.563, 10.324, 11.331], [0.086, 7.519, 9.466], [9.607, 10.196, 10.732], [7.349, 6.98, 11.686], [0.517, 6.13, 10.214], [7.291, 6.694, 8.692], [4.309, 4.074, 6.988], [1.224, 2.537, 12.165], [2.192, 1.22, 14.895], [3.362, 9.729, 8.497], [4.557, 2.524, 7.3], [8.149, 4.062, 5.69], [8.451, 0.153, 7.564], [8.473, 1.536, 8.432], [9.541, 8.642, 10.058], [3.69, 0.188, 9.748], [7.405, 5.312, 7.844], [1.49, 8.364, 9.467], [3.285, 7.091, 8.064], [7.002, 2.208, 8.502], [9.685, 7.836, 5.647], [8.051, 1.278, 12.75], [10.051, 6.305, 13.23], [7.844, 6.51, 10.174], [3.646, 5.095, 12.944], [3.339, 2.375, 14.906], [10.294, 3.36, 11.98], [2.496, 2.515, 11.108], [9.2, 0.963, 9.76], [3.799, 2.209, 12.061], [4.376, 4.826, 8.422], [4.751, 5.385, 11.841], [6.423, 1.461, 12.217], [4.054, 6.202, 10.585], [0.892, 4.612, 9.756], [0.984, 4.418, 8.179], [2.594, 1.383, 9.954], [8.336, 9.747, 19.128], [9.368, 2.627, 7.672], [2.277, 3.974, 10.39], [7.318, 6.586, 5.517], [1.026, 5.926, 5.922], [5.529, 4.662, 6.062], [1.687, 9.471, 20.416], [3.993, 6.069, 22.668], [6.48, 0.823, 24.427], [3.993, 9.569, 22.67], [6.61, 2.781, 20.392], [6.522, 6.07, 22.47], [1.275, 6.065, 22.491], [5.19, 4.35, 20.806], [6.479, 4.32, 24.424], [3.68, 0.815, 24.488], [2.94, 2.589, 18.707], [8.92, 7.817, 24.49], [1.234, 4.316, 24.447], [6.48, 7.826, 24.42], [9.249, 2.562, 22.676], [4.204, 8.105, 16.512], [6.388, 6.063, 20.359], [3.939, 7.755, 18.715], [5.27, 7.738, 20.806], [2.635, 4.336, 20.474], [7.743, 7.339, 19.72], [6.522, 9.576, 22.466], [2.531, 6.066, 24.071], [0.281, 9.609, 18.993], [1.455, 6.004, 20.296], [0.092, 5.94, 16.512], [10.367, 0.814, 22.971], [9.628, 0.81, 19.023], [7.772, 9.567, 24.055], [2.417, 9.046, 18.31], [1.276, 9.567, 22.49], [0.17, 4.294, 20.844], [2.695, 6.018, 18.597], [2.531, 2.565, 24.07], [4.888, 10.218, 14.732], [10.364, 4.314, 22.973], [5.26, 6.065, 18.699], [7.772, 6.067, 24.058], [2.531, 9.566, 24.071], [9.249, 9.565, 22.674], [10.6, 7.811, 20.807], [2.748, 0.675, 20.296], [6.524, 2.565, 22.468], [1.601, 2.537, 20.329], [2.696, 7.743, 20.487], [4.95, 9.577, 18.81], [7.772, 2.563, 24.057], [3.68, 7.816, 24.487], [5.111, 4.319, 22.951], [3.971, 4.375, 18.875], [9.486, 7.982, 19.081], [1.277, 2.56, 22.488], [3.995, 2.568, 22.672], [0.945, 9.512, 16.975], [4.301, 1.046, 18.882], [3.79, 8.232, 13.549], [5.11, 7.82, 22.949], [5.112, 0.819, 22.951], [1.732, 5.274, 15.851], [1.236, 7.818, 24.448], [8.918, 4.313, 24.488], [10.457, 6.066, 18.803], [10.365, 7.817, 22.973], [9.568, 4.245, 16.825], [0.144, 0.825, 20.852], [8.16, 2.094, 19.363], [1.236, 0.818, 24.448], [8.922, 0.813, 24.489], [10.094, 7.951, 17.127], [9.25, 6.066, 22.678], [3.678, 4.318, 24.486], [5.442, 2.782, 18.837], [9.273, 2.224, 15.743], [5.408, 9.69, 12.62], [0.314, 2.485, 18.833], [7.683, 4.518, 20.26], [8.12, 1.087, 14.313], [9.379, 4.106, 19.027], [0.831, 2.113, 14.855], [2.183, 4.166, 14.172], [3.535, 9.057, 15.153], [2.445, 0.263, 16.223], [2.38, 0.035, 13.784], [10.019, 0.562, 17.006], [1.888, 8.984, 12.248], [5.484, 3.948, 11.411], [6.977, 2.804, 16.225], [8.948, 2.61, 12.406], [4.52, 4.08, 16.711], [4.824, 1.27, 16.876], [5.558, 3.071, 13.991], [9.754, 6.304, 14.802], [5.53, 0.945, 20.676], [5.247, 2.697, 15.872], [6.557, 9.428, 20.232]]}, "run_times": ["melt and quench of 2 cells with the learned potential PET-MAD, 64 runs (167 atoms): 2,083 to 6,681 s each on 4 vCPUs (AMD EPYC, Intel Xeon).", "r²SCAN relaxation, 128 runs (167 atoms): 107 to 625 s each on 16 vCPUs (AMD EPYC, Intel Xeon).", "HSE06 single point, 4 runs (167 atoms): 434 to 575 s each on 16 vCPUs (AMD EPYC)."]}